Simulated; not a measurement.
{"formula": "BaIrO3", "space_group": "Pm-3m", "property": "relaxed structure and ground state", "method": {"name": "vdW-DF3-opt2", "program": "VASP 6.6.1", "in_general": "The crystal is relaxed with density functional theory in VASP, a plane-wave PAW code, using vdW-DF3-opt2, a nonlocal van der Waals functional, with spin. DFT starts from a learned potential's guess (PET-MAD or PET-OMat) where that lies near the starting structure, and from the starting structure too where the guess goes far. A few collinear magnetic orders are tried wherever a moment survives, and the relaxation keeps the starting symmetry unless such an order lowers it. All this is at 0 K, for perfectly ordered crystals, without zero-point energy, spin–orbit coupling or a Hubbard U. VASP gives the energies, forces and stresses, and our own optimiser moves the atoms and the cell, with the stress corrected for the finite cutoff."}, "structure": {"cell": {"a": 4.028}, "sites": [["Ba", "1a", 0, 0, 0], ["Ir", "1b", 0.5, 0.5, 0.5], ["O", "3c", 0, 0.5, 0.5]], "relaxed_in": "vdW-DF3-opt2", "starting_structure": "a calculated one from the Materials Project", "before_relaxation": {"space_group": "Pm-3m", "cell": {"a": 4.077}, "sites": [["Ba", "1a", 0, 0, 0], ["Ir", "1b", 0.5, 0.5, 0.5], ["O", "3c", 0, 0.5, 0.5]]}}, "values": {"volume_Å3_per_atom": 13.07, "density_g_per_cm3": 9.59, "formation_energy_eV_per_atom": -1.72, "band_gap_eV": 0.0, "magnetic_order": "none"}, "notes_on_the_results": {"notes": ["Relaxed BaIrO₃: space group Pm-3m, 5 atoms in the primitive cell, 13.07 Å³ per atom, 9.59 g/cm³", "Neighbours: Ba has 12 O at 2.85 Å [BaO₁₂ cuboctahedron]. Ir has 6 O at 2.01 Å [IrO₆ octahedron]. O has 2 Ir at 2.01 Å (180° apart) and 4 Ba at 2.85 Å. The shortest Ba–Ir distance is 3.49 Å.", "Formation energy: −1.720 eV per atom, from bcc Ba (space group Im-3m), fcc Ir (space group Fm-3m) and O₂ molecules.", "Magnetism: no moments. No lower state came from starting with parallel or opposed spins. The first, coarse run had moments, which died in the relaxation.", "Band gap (vdW-DF3-opt2): none, so it is a metal. The density of states at the Fermi level, averaged over about 0.1 eV, is 0.82 per eV per atom."]}, "run_times": {"this_calculation": ["The learned potential PET-MAD, first guess at the structure, which DFT may not use (5 atoms): 11 s on 4 vCPUs (AMD EPYC).", "VASP, vdW-DF3-opt2 single point, 7 runs: from 22 s (5 atoms, 5×5×5 k-mesh, spin-polarised, light settings) to 89 s (10 atoms, 128 k-points, spin-polarised, light settings) on 16 vCPUs, summing to 4.8 min.", "The learned potential PET-OMat, finite-difference Hessian to precondition DFT's relaxation, 2 runs (5 atoms): 8 to 9 s each on 4 vCPUs (AMD EPYC).", "VASP, vdW-DF3-opt2 relaxation, 2 runs (5 atoms, 500 k-points, spin-polarised, 3 steps): 97 s to 2.1 min each on 16 vCPUs (AMD EPYC).", "VASP, vdW-DF3-opt2 single point with band energies (5 atoms, 686 k-points, bands at 78 k-points): 43 s on 16 vCPUs (Intel Xeon).", "Together these used 2.5 vCPU-hours."]}}